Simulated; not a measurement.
{"formula": "C6H10N3O6PZn", "space_group": "P-1", "property": "relaxed structure and formation energy", "method": {"name": "r²SCAN+rVV10", "program": "dft", "known_error": "On molecular and organic crystals with hydrogen in our tests, none with a Hubbard U, it put 14 formation energies 0.1 eV per atom below their measured enthalpies, and made volumes 5% too small, on average. Its competing phases and elements may have used any of our builds. Put on one zero, their energies agreed within 0.13 meV per atom in nine of ten, but about one magnetic run in fifty ended in another state."}, "notes": ["The hull is built from a list of measured and predicted phases of these elements, in the same method. Most of those were relaxed by a learned potential and then loosely by DFT, which in a few left the potential's cell as it was.", "The formation energy leaves out zero-point energy, which matters with so much hydrogen, and in our tests those of compounds rich in N–H bonds lay 0.06 to 0.19 eV per atom below their measured enthalpies.", "An organic compound can lie far above the hull and still keep, since its bonds change only over high barriers.", "The groups are judged by their atoms' distances, and leave out bonds to metals.", "A label such as C1 counts that element's sites, in the structure's order.", "Our list of phases has no other structure of this formula, so none was compared.", "The gap in r²SCAN+rVV10 is typically 20 to 30% too narrow, by our tests."], "structure": {"cell": {"a": 5.157, "b": 9.451, "c": 10.668, "alpha": 86.48, "beta": 84.1, "gamma": 76.11}, "sites": [["Zn", "2i", 0.2008, 0.1877, 0.4551], ["C", "2i", 0.0746, 0.529, 0.6587], ["C", "2i", 0.1852, 0.5198, 0.1765], ["C", "2i", 0.3078, 0.3902, 0.2328], ["C", "2i", 0.4253, 0.8554, 0.8476], ["C", "2i", 0.4228, 0.7069, 0.7975], ["C", "2i", 0.49, 0.1615, 0.0181], ["P", "2i", 0.2845, 0.8625, 0.3942], ["O", "2i", 0.0672, 0.7766, 0.4042], ["O", "2i", 0.1609, 0.024, 0.3609], ["O", "2i", 0.25, 0.1683, 1.002], ["O", "2i", 0.3263, 0.8284, 0.0676], ["O", "2i", 0.4313, 0.8432, 0.5127], ["O", "2i", 0.499, 0.8021, 0.2814], ["N", "2i", 0.0554, 0.4328, 0.7542], ["N", "2i", 0.1409, 0.3609, 0.3361], ["N", "2i", 0.1484, 0.9491, 0.8473], ["H", "2i", 0.0119, 0.9027, 0.9042], ["H", "2i", 0.0801, 0.9625, 0.7579], ["H", "2i", 0.1413, 0.0498, 0.8813], ["H", "2i", 0.1884, 0.334, 0.7608], ["H", "2i", 0.2426, 0.5173, 0.5878], ["H", "2i", 0.2493, 0.5841, 0.0979], ["H", "2i", 0.3029, 0.6517, 0.8656], ["H", "2i", 0.3209, 0.7296, 0.711], ["H", "2i", 0.4231, 0.8127, 0.1944], ["H", "2i", 0.4421, 0.0911, 0.214]], "relaxed_in": "r²SCAN+rVV10", "before_relaxation": {"source": "a measured one from the Crystallography Open Database", "space_group": "P-1", "cell": {"a": 5.191, "b": 9.535, "c": 10.775, "alpha": 86.18, "beta": 84.58, "gamma": 75.79}, "sites": [["Zn", "2i", 0.2101, 0.1819, 0.4535], ["C", "2i", 0.0675, 0.5334, 0.6562], ["C", "2i", 0.1821, 0.5173, 0.179], ["C", "2i", 0.3016, 0.388, 0.2321], ["C", "2i", 0.4245, 0.8532, 0.852], ["C", "2i", 0.4251, 0.708, 0.7991], ["C", "2i", 0.4921, 0.1624, 0.0174], ["P", "2i", 0.2793, 0.8609, 0.3937], ["O", "2i", 0.0514, 0.7838, 0.4071], ["O", "2i", 0.1751, 0.0217, 0.3557], ["O", "2i", 0.2547, 0.1661, 0.9988], ["O", "2i", 0.3282, 0.8245, 0.0672], ["O", "2i", 0.4254, 0.8397, 0.5105], ["O", "2i", 0.485, 0.7914, 0.2847], ["N", "2i", 0.0564, 0.4377, 0.7483], ["N", "2i", 0.1436, 0.3555, 0.3367], ["N", "2i", 0.1485, 0.9474, 0.8496], ["H", "2i", 0.0327, 0.9041, 0.897], ["H", "2i", 0.1015, 0.961, 0.7696], ["H", "2i", 0.1431, 0.0346, 0.8808], ["H", "2i", 0.1798, 0.358, 0.7619], ["H", "2i", 0.2091, 0.5242, 0.5923], ["H", "2i", 0.2468, 0.5665, 0.1077], ["H", "2i", 0.3258, 0.655, 0.8607], ["H", "2i", 0.328, 0.7272, 0.7226], ["H", "2i", 0.416, 0.811, 0.206], ["H", "2i", 0.4509, 0.1001, 0.2028]]}}, "values": {"formation_energy_eV_per_atom": -0.772, "energy_above_hull_meV_per_atom": 120, "cohesive_energy_eV_per_atom": 4.71, "band_gap_eV": 5.03, "gap_is_direct": false, "least_direct_gap_eV": 5.05, "density_g_per_cm3": 2.1, "volume_Å3_per_atom": 9.29, "magnetic_order": "none", "covalent_groups_of_non_metals_per_formula_unit": {"C6H9N3O2": 1, "HPO4": 1}, "dimensions_of_bonding": 1, "is_polar": false, "nearest_neighbours_Å": {"N–H": 1.02, "O–H": 1.03, "C–H": 1.08, "C–O": 1.25, "C–N": 1.33, "C–C": 1.37, "P–O": 1.52, "Zn–O": 1.91}, "neighbours": {"Zn": "3 O (1 at 1.91, 1 at 1.92 and 1 at 1.96 Å) and 1 N at 1.99 Å [ZnO₃N tetrahedron, angles 104 to 118°]", "C1": "1 H at 1.08 Å and 2 N at 1.33 and 1.34 Å (N–C–N 110°)", "C2": "1 H at 1.08 Å, 1 N at 1.37 Å and 1 C at 1.37 Å (N–C–C 106°)", "C3": "2 C at 1.37 and 1.49 Å and 1 N at 1.38 Å", "C4": "1 H at 1.09 Å, 1 N at 1.49 Å and 2 C at 1.53 and 1.54 Å", "C5": "2 H at 1.09 Å (108° apart) and 2 C at 1.49 and 1.54 Å (C–C–C 115°)", "C6": "2 O at 1.25 and 1.26 Å (126° apart) and 1 C at 1.53 Å", "P": "4 O at 1.52 to 1.58 Å", "O1, O2 and O5": "1 P at 1.52 to 1.54 Å and 1 Zn at 1.91 to 1.96 Å (P–O–Zn 117 to 134°)", "O3 and O4": "1 C at 1.25 to 1.26 Å", "O6": "1 H at 1.03 Å and 1 P at 1.58 Å", "N1": "1 H at 1.02 Å and 2 C at 1.34 and 1.37 Å (C–N–C 108°)", "N2": "2 C at 1.33 and 1.38 Å (107° apart) and 1 Zn at 1.99 Å", "N3": "3 H (1 at 1.03 and 2 at 1.04 Å) and 1 C at 1.49 Å", "H1, H2, H3 and H4": "1 N at 1.02 to 1.04 Å, facing 1 O at 1.83 to 1.96 Å (N–H···O 150 to 175°)", "H5, H6, H7, H8 and H10": "1 C at 1.08 to 1.09 Å", "H9": "1 O at 1.03 Å, facing 1 O at 1.48 Å (O–H···O 178°)"}, "lowest_mixture_of_other_formulas": [{"formula": "NH4Zn(NH3)PO4", "space_group": "P2_1/c", "share_of_atoms": 0.494, "formation_energy_eV_per_atom": -1.19}, {"formula": "NH4HCO3", "space_group": "Pccn", "share_of_atoms": 0.247, "formation_energy_eV_per_atom": -0.965, "structure_is_from": "the Materials Project"}, {"formula": "C", "share_of_atoms": 0.198}, {"formula": "NH4ZnPO4", "space_group": "P6_3", "share_of_atoms": 0.045, "formation_energy_eV_per_atom": -1.46}, {"formula": "N2", "space_group": "P4_2/mnm", "share_of_atoms": 0.017, "formation_energy_eV_per_atom": -0.047, "structure_is_from": "the Materials Project"}], "energy_above_that_mixture_meV_per_atom": 120}, "measured": ["Measured at 100 K: a = 5.191 Å, b = 9.535 Å, c = 10.775 Å, α = 86.18°, β = 84.58° and γ = 75.79° (Inorganic Chemistry, 2005; COD 4308462). The relaxed volume is 2.4% smaller. In the measured cell, the relaxed fractional coordinates put every atom but H within 0.14 Å of its measured place, and every H within 0.23 Å. A measured place of H is often rough, above all where it was found with X-rays, which hardly see H and put it too near the atom that it is bonded to.", "Measured: volume 9.52 Å³/atom (100 K, diffraction)."], "notes_on_the_results": {"notes": ["DFT reaches this structure both by itself and after a learned potential has taken the relaxation's first steps. No distortion of lower symmetry was looked for, except any that an order of spins or orbitals brings, so the crystal may be unstable against one.", "Through its 3 O and 1 N, Zn shares corners with 3 P. Through its 4 O, P shares corners with 3 Zn. That count leaves out C.", "The strongest bonds, judged by their lengths, form chains, and the shortest contact between those is O–H at 1.48 Å. Between atoms other than H it is O–O at 2.51 Å.", "The formation energy is relative to hcp Zn, graphite, black P (measured enthalpies usually start from red P or else from white P, which lies higher), O₂ molecules, N₂ molecules and H₂ molecules.", "The relaxed crystal is itself among the listed phases, and the Materials Project or the COD lists a sample in its space group.", "No moments survive from a start with parallel spins.", "The band gap is indirect, from the zone-boundary point k = (0, 0, 0.5) to the zone-boundary point k = (0, 0.5, 0). The least direct gap lies at the zone-boundary point k = (0, 0.5, 0). Here k is in the reciprocal axes of the conventional cell."]}, "run_times": {"relaxation_and_ground_state": ["The learned potential PET-MAD, first guess at the structure, which DFT may not use (54 atoms): 37 s on 4 vCPUs (AMD EPYC).", "r²SCAN+rVV10 single point, 2 runs (54 atoms, 24 k-points, spin-polarised): 15 to 22 s each on 16 vCPUs (AMD EPYC).", "r²SCAN+rVV10 relaxation, 4 runs (54 atoms): from 38 s (16 k-points, 10 steps) to 62 s (16 k-points, 11 steps) on 16 vCPUs (AMD EPYC), summing to 3.3 min.", "r²SCAN+rVV10 single point with band energies, 2 runs (54 atoms, 24 k-points): 19 s (bands at 14 k-points) and 25 s (bands at 81 k-points) on 16 vCPUs (AMD EPYC).", "Together these used 77 vCPU-minutes."]}}